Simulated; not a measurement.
{"formula": "Zr3Tc2Au", "space_group": "P4/mmm", "property": "electric field gradients and quadrupole couplings", "method": {"name": "r²SCAN", "program": "dft", "known_error": "These runs use's own PAW data, which differ from the ground state's."}, "notes": ["The gradients are for atoms at rest. Vzz is the tensor's principal value of largest size. A coupling is the size of eQVzz/h, for the isotope's tabulated quadrupole moment Q (Stone, IAEA, INDC(NDS)-0833, 2021). A site's number counts its element's sites in the structure's order.", "Spin–orbit coupling is left out, which can move the gradients at and beside Au. In our tests it moved some heavy elements' by next to nothing, and Bi's in Bi₂Se₃ by over half."], "caution": "Some of these results are doubtful; see the notes after them.", "structure": {"cell": {"a": 3.329, "c": 9.988}, "sites": [["Zr", "1a", 0, 0, 0], ["Zr", "2g", 0, 0, 0.3176], ["Tc", "2h", 0.5, 0.5, 0.1673], ["Au", "1d", 0.5, 0.5, 0.5]], "relaxed_in": "r²SCAN", "starting_structure": "a calculated one from the Open Quantum Materials Database"}, "values": {"sites": {"Zr1": {"Vzz_1e21_V_per_m2": -1.79, "asymmetry": 0.0, "isotope": "91Zr", "quadrupole_coupling_size_MHz": 7.63, "highest_NQR_line_MHz": 2.29}, "Zr2": {"Vzz_1e21_V_per_m2": 4.17, "asymmetry": 0.0, "isotope": "91Zr", "quadrupole_coupling_size_MHz": 17.7, "highest_NQR_line_MHz": 5.32}, "Tc": {"Vzz_1e21_V_per_m2": 4.62, "asymmetry": 0.0, "isotope": "99Tc", "quadrupole_coupling_size_MHz": 14.4, "highest_NQR_line_MHz": 2.4}, "Au": {"Vzz_1e21_V_per_m2": -18.8, "asymmetry": 0.0, "Vzz_axis": "along c (towards a neighbouring Tc)", "isotope": "197Au", "quadrupole_coupling_size_MHz": 248, "highest_NQR_line_MHz": 124}}}, "ground_state": {"method": "r²SCAN", "program": "dft", "energy_above_hull_meV_per_atom": 0, "magnetic_order": "none"}, "notes_on_the_results": {"notes": ["By Löwdin's projections in the DFT code, Au's d orbitals hold 9.55 electrons, and dxy + dx²−y² − (dxz + dyz)/2 − dz² is +0.03, with z along the axis of Vzz. These counts move charge from anions to cations, so they compare only between sites with like neighbours, and to about 0.03 electron. A positive imbalance makes Vzz more positive, but uneven p orbitals, which aren't counted, often outweigh it.", "The gradient at Au is less sure than the known error says. Those of linear gold(I) were 11 to 38% too small, and those of square-planar gold(III) up to 1.9 mm/s off, most of all where the measured one is near zero.", "At Zr1, Zr2 and Tc, a coarser mesh of k-points may change the gradient by up to a quarter, or by 0.04 × 10²¹ V/m² where it is small."]}, "run_times": {"this_property": ["r²SCAN single point with electric field gradients (6 atoms, 3,468 k-points): 80 s on 4 vCPUs (Intel Xeon).", "r²SCAN single point with electric field gradients on a coarser k-mesh as a check (6 atoms, 1,800 k-points): 29 s on 4 vCPUs (Intel Xeon).", "r²SCAN single point (6 atoms, 768 k-points): 27 s on 4 vCPUs (Intel Xeon).", "Together these used 9.1 vCPU-minutes."]}}